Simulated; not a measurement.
{"material": "amorphous SiO₂/largely crystalline HfO₂ with an oxide layer of 50% P and 50% Yb, at 3.6×10¹⁴ cations/cm²", "family": "thinner and thicker dipole layers between amorphous silica and largely crystalline hafnia", "design": {"dopant": "P", "codopant": "Yb", "share": 50, "cations": 4}, "added_cations_1e14_per_cm2": {"P": 1.81, "Yb": 1.81}, "method": "Learned potentials made this structure. NEP89 quenched the two films, and PET-MAD relaxed them, and then, with every mass set to 25 u, melted the middle of the stack at 5000 K, held it at 3200 K for 4.5 ps, cooled it to 1400 K in 9 ps and then to 100 K, and relaxed it. r²SCAN in VASP at 420 eV (PAW, Γ point, dipole correction) then relaxed it for up to 12 steps, towards 0.12 eV/Å. Atoms tagged 0 stayed where the potentials put them, and those tagged 2 moved as one body. A threshold shift is the vacuum step of a blank, which is the same stack with a layer of HfO₂, less this stack's. The learned potential is poor for open 4f shells, so it melted Lu in place of Yb, and only the DFT relaxation tells the two apart. There Yb is trivalent, with its 4f electrons held in the core, so their levels are left out of the gap. In trials with P alone, at eight cations a cell, no chain of bonds joined the silica to the hafnia in 3 of 16 cells. The shift of such a cell is that of two separate faces with the oxide between them, and not of a bonded gate stack. Our DFT code has no PAW file of Eu, Gd or Yb with 4f in the core, so VASP calculated these cells. The undoped ones are our DFT code's. The blank's layer has as many cations as this one. What HSE06 adds to the blank is taken from a blank with eight. No cell was tested for whether bonds still join the silica to the hafnia.", "check_against_measurements": "At this dose the method failed its check. With La, Al and Y, mean shifts from the blank were 0.165 V off, where predicting no shift gives 0.166, though the three came out in the measured order. From the stack with no layer, which wasn't the check's zero, they were 0.05 V off. The measured values were interpolated or scaled from other doses, and the other elements and quantities are unchecked at this one. No measured shift was compared for P. No measured shift was compared for Yb.", "limits": "There is no silicon channel, gate metal or fixed charge, and the layer was put at the interface by hand. The potentials have no explicit long-range electrostatics. PET-MAD's energies favour large dipoles more than r²SCAN's do, so it probably exaggerates differences between layers. The slab's free faces can set its gap. The melt's height is fixed by an assumed volume for each oxide, which the added thickness mostly repeats.", "note": "This is one small glass. Its step scatters from glass to glass by 0.6 to 1.2 V, depending on the layer, so only the mean of many is a prediction. A state's shares are of its weight inside VASP's PAW spheres, and another division would give other shares.", "zero_of_the_shifts": "The blank only adds HfO₂ to HfO₂, which should shift nothing, yet its vacuum step lies 0.21 ± 0.05 V from that of the stack with no layer, for an unknown cause. So the zero of these shifts is unsure by about that much, and those from the blank were mostly more negative than the measured ones. This layer's mean shift is negative from the blank and positive from the stack with no layer, so the calculation doesn't show which way it moves a threshold.", "threshold_shift_of_all_cells_V": {"mean": -0.205, "standard_error": 0.078, "cells": 126, "mean_from_the_stack_with_no_layer": 0.014}, "r2SCAN": {"vacuum_step_hafnia_less_silica_eV": 0.027, "slab_gap_eV": 3.908, "highest_filled_state_shares": {"O": 0.92, "Si": 0.0, "Hf": 0.08, "Yb": 0.0, "P": 0.0}, "lowest_empty_state_shares": {"O": 0.34, "Si": 0.1, "Hf": 0.42, "Yb": 0.14, "P": 0.01}, "threshold_shift_V": -0.69, "largest_force_left_eV_per_angstrom": 0.066, "dopants": {"P": {"effective_coordination_number": 3.89, "oxygen_bond_angstrom": 1.538, "share_of_its_oxygens_on_Si": 0.25, "share_of_its_oxygens_on_Hf": 0.38}, "Yb": {"effective_coordination_number": 4.49, "oxygen_bond_angstrom": 2.176, "share_of_its_oxygens_on_Si": 0.4, "share_of_its_oxygens_on_Hf": 0.7}}, "Si_O_Si_bridges": 43, "oxygens_on_one_Si": 10, "O_O_bonds": 0}, "structure_from_the_learned_potentials": {"cell_angstrom": [10.5, 10.5, 28.0], "elements": "O O O O O O O O O Si O O Si Si O Si Si Si O O O O O O O Si O O O O O Si O O O O O O O O O O Si Si Si O Si O O O Si O O O Si Si O O Si Si Si O Si O Si Si O O Si O Si Si O Hf O O Hf Hf Hf O O Hf Hf O O O O Hf O O O O Hf Hf Hf Hf Hf O O O O Hf Hf O O O Hf O Hf O O O Hf Hf O O Hf O O Hf O Hf O O O Hf Hf O O O O O O Hf O O O O O O O O O O Yb O P O Yb O O P O O O O", "tags": "011011101101010001010010001001110010000111001101111111010001000001001111211122121221111211221111112221122222122211212222221212211111221222121111111111111111", "positions_angstrom": [[2.528, 2.356, 7.764], [2.221, 7.806, 10.83], [9.465, 3.605, 12.08], [9.384, 2.866, 5.491], [10.326, 3.669, 14.65], [0.288, 5.891, 11.486], [6.9, 7.908, 18.165], [5.701, 1.542, 8.149], [6.333, 4.171, 12.443], [0.707, 7.442, 11.308], [9.777, 0.232, 5.76], [10.175, 8.203, 10.296], [1.121, 2.605, 8.538], [0.973, 1.228, 11.282], [4.651, 5.591, 5.221], [5.046, 5.304, 8.375], [5.757, 1.38, 6.536], [10.377, 9.658, 9.569], [10.267, 6.33, 7.576], [7.114, 9.556, 13.06], [6.161, 8.542, 7.878], [0.676, 4.146, 8.381], [4.831, 10.488, 12.002], [8.3, 8.687, 6.209], [2.06, 7.514, 8.362], [2.782, 2.344, 6.145], [4.034, 1.652, 9.932], [6.246, 7.569, 5.436], [6.214, 5.723, 7.344], [10.246, 0.27, 10.767], [1.468, 9.829, 9.194], [9.395, 5.067, 11.424], [2.756, 3.814, 5.457], [6.211, 10.37, 6.062], [6.506, 1.805, 13.703], [10.495, 1.789, 7.696], [9.468, 9.701, 8.215], [2.093, 6.323, 6.052], [4.251, 1.66, 5.923], [4.017, 9.076, 9.292], [1.235, 2.276, 10.093], [6.097, 8.533, 10.735], [6.706, 8.83, 6.382], [8.045, 3.649, 6.077], [2.499, 8.595, 9.434], [4.867, 6.019, 16.669], [3.29, 5.213, 6.04], [4.086, 8.713, 15.738], [0.773, 1.949, 12.676], [4.946, 6.619, 9.33], [3.869, 1.158, 11.44], [5.408, 3.974, 9.242], [6.443, 2.147, 10.807], [8.22, 5.771, 12.402], [1.117, 7.121, 7.09], [5.993, 2.56, 12.354], [1.428, 1.684, 5.496], [7.371, 4.934, 5.249], [9.78, 4.975, 8.343], [10.064, 2.765, 13.367], [6.162, 5.963, 5.738], [6.855, 2.518, 6.101], [9.676, 9.382, 6.644], [8.59, 4.231, 7.517], [10.389, 1.69, 6.064], [5.393, 8.19, 9.287], [3.717, 4.89, 7.57], [0.492, 8.458, 6.399], [5.786, 9.163, 12.232], [9.082, 5.098, 9.83], [5.435, 2.373, 9.498], [1.406, 7.464, 14.142], [3.474, 9.141, 22.779], [1.938, 6.683, 18.689], [10.161, 0.514, 18.871], [2.245, 3.264, 16.016], [1.725, 2.741, 22.349], [1.725, 7.99, 22.346], [0.337, 4.576, 16.338], [6.976, 6.7, 22.715], [4.745, 0.416, 16.992], [3.474, 5.326, 21.248], [5.225, 7.989, 22.347], [9.35, 8.542, 18.132], [2.008, 5.479, 17.069], [6.207, 6.297, 13.772], [3.194, 1.478, 14.502], [10.478, 0.076, 21.248], [3.696, 7.964, 18.641], [2.509, 3.824, 13.576], [10.472, 3.891, 22.772], [5.224, 9.456, 20.959], [1.35, 1.705, 18.47], [5.079, 1.458, 18.596], [5.376, 6.788, 18.587], [3.72, 4.173, 17.292], [4.584, 7.004, 14.86], [9.426, 6.168, 16.862], [10.476, 6.702, 22.715], [3.476, 1.451, 22.721], [1.725, 4.205, 20.957], [7.941, 0.234, 14.484], [3.243, 9.621, 17.481], [8.727, 9.46, 20.955], [1.727, 1.478, 20.767], [8.728, 6.731, 20.761], [8.725, 2.739, 22.342], [10.476, 9.143, 22.773], [8.518, 10.397, 17.913], [6.972, 3.89, 22.768], [5.222, 1.477, 20.761], [6.976, 1.45, 22.712], [8.583, 6.698, 18.649], [10.328, 8.086, 16.36], [5.225, 6.728, 20.763], [1.801, 0.438, 17.079], [5.223, 2.74, 22.342], [8.724, 4.208, 20.954], [8.73, 1.48, 20.759], [10.474, 5.325, 21.247], [1.727, 6.727, 20.763], [6.975, 0.073, 21.246], [1.442, 8.231, 17.512], [3.475, 3.892, 22.774], [0.68, 8.011, 12.796], [6.974, 5.325, 21.246], [3.475, 0.074, 21.252], [9.04, 9.556, 15.769], [5.592, 3.189, 17.608], [9.131, 1.508, 13.762], [3.605, 5.398, 19.064], [3.484, 0.193, 19.195], [1.728, 9.454, 20.955], [8.726, 7.992, 22.343], [6.92, 0.365, 19.009], [3.475, 6.7, 22.718], [10.475, 1.45, 22.718], [5.222, 4.206, 20.952], [2.833, 6.728, 14.05], [6.975, 9.141, 22.772], [6.974, 5.51, 19.11], [0.048, 5.909, 19.152], [7.596, 1.119, 16.297], [0.381, 6.586, 15.006], [6.481, 2.895, 15.695], [0.238, 3.169, 17.703], [7.12, 5.161, 13.359], [4.373, 2.441, 12.295], [3.257, 9.942, 14.156], [1.488, 8.913, 14.911], [7.605, 4.405, 14.576], [3.045, 3.011, 14.67], [3.226, 2.672, 18.512], [4.46, 3.562, 15.23], [2.406, 0.463, 11.654], [4.747, 8.432, 13.258]]}, "structure_after_r2SCAN": {"cell_angstrom": [10.5, 10.5, 28.0], "elements": "O O O O O O O O O Si O O Si Si O Si Si Si O O O O O O O Si O O O O O Si O O O O O O O O O O Si Si Si O Si O O O Si O O O Si Si O O Si Si Si O Si O Si Si O O Si O Si Si O Hf O O Hf Hf Hf O O Hf Hf O O O O Hf O O O O Hf Hf Hf Hf Hf O O O O Hf Hf O O O Hf O Hf O O O Hf Hf O O Hf O O Hf O Hf O O O Hf Hf O O O O O O Hf O O O O O O O O O O Yb O P O Yb O O P O O O O", "tags": "011011101101010001010010001001110010000111001101111111010001000001001111211122121221111211221111112221122222122211212222221212211111221222121111111111111111", "positions_angstrom": [[2.528, 2.356, 7.764], [2.2, 7.786, 10.816], [9.336, 3.663, 11.958], [9.384, 2.866, 5.491], [10.112, 3.886, 14.498], [0.202, 5.959, 11.555], [6.579, 8.282, 17.956], [5.701, 1.542, 8.149], [6.192, 4.344, 12.365], [0.668, 7.477, 11.289], [9.777, 0.232, 5.76], [10.16, 8.188, 10.22], [1.121, 2.605, 8.538], [0.876, 1.268, 11.298], [4.651, 5.591, 5.221], [5.046, 5.304, 8.375], [5.757, 1.38, 6.536], [10.364, 9.664, 9.566], [10.267, 6.33, 7.576], [6.93, 9.685, 13.064], [6.161, 8.542, 7.878], [0.676, 4.146, 8.381], [4.831, 10.665, 11.798], [8.3, 8.687, 6.209], [2.06, 7.514, 8.362], [2.782, 2.344, 6.145], [3.956, 1.749, 9.842], [6.246, 7.569, 5.436], [6.214, 5.723, 7.344], [10.193, 0.278, 10.75], [1.462, 9.842, 9.21], [9.298, 5.164, 11.406], [2.756, 3.814, 5.457], [6.211, 10.37, 6.062], [6.302, 1.996, 13.663], [10.495, 1.789, 7.696], [9.468, 9.701, 8.215], [2.093, 6.323, 6.052], [4.251, 1.66, 5.923], [3.995, 9.08, 9.254], [1.191, 2.282, 10.093], [6.054, 8.586, 10.721], [6.706, 8.83, 6.382], [8.045, 3.649, 6.077], [2.485, 8.596, 9.438], [4.599, 6.312, 16.512], [3.29, 5.213, 6.04], [3.842, 8.987, 15.587], [0.61, 1.989, 12.676], [4.945, 6.626, 9.321], [3.782, 1.286, 11.356], [5.425, 3.99, 9.214], [6.386, 2.233, 10.8], [8.111, 5.879, 12.357], [1.117, 7.121, 7.09], [5.858, 2.734, 12.291], [1.428, 1.684, 5.496], [7.371, 4.934, 5.249], [9.78, 4.975, 8.343], [9.903, 2.882, 13.292], [6.162, 5.963, 5.738], [6.855, 2.518, 6.101], [9.676, 9.382, 6.644], [8.59, 4.231, 7.517], [10.389, 1.69, 6.064], [5.376, 8.203, 9.28], [3.717, 4.89, 7.57], [0.492, 8.458, 6.399], [5.654, 9.302, 12.161], [9.062, 5.195, 9.797], [5.407, 2.399, 9.473], [1.217, 7.712, 14.089], [3.114, 9.526, 22.566], [1.616, 7.012, 18.509], [9.832, 0.821, 18.687], [2.0, 3.659, 15.77], [1.365, 3.126, 22.136], [1.365, 8.375, 22.134], [0.053, 4.878, 16.165], [6.616, 7.086, 22.502], [4.419, 0.737, 16.809], [3.114, 5.711, 21.036], [4.865, 8.374, 22.134], [9.051, 8.811, 17.988], [1.683, 5.788, 16.919], [6.037, 6.52, 13.622], [2.962, 1.768, 14.378], [10.118, 0.461, 21.035], [3.365, 8.297, 18.434], [2.316, 4.032, 13.301], [10.112, 4.276, 22.56], [4.864, 9.841, 20.746], [1.041, 1.988, 18.279], [4.717, 1.782, 18.42], [5.058, 7.161, 18.403], [3.408, 4.512, 17.119], [4.393, 7.297, 14.734], [9.099, 6.457, 16.678], [10.116, 7.087, 22.502], [3.116, 1.836, 22.508], [1.365, 4.59, 20.744], [7.694, 0.462, 14.424], [2.912, 9.939, 17.292], [8.367, 9.845, 20.742], [1.367, 1.864, 20.554], [8.368, 7.116, 20.548], [8.365, 3.124, 22.129], [10.116, 9.528, 22.56], [8.166, 10.652, 17.811], [6.612, 4.274, 22.555], [4.862, 1.862, 20.548], [6.616, 1.835, 22.499], [8.262, 7.008, 18.46], [10.01, 8.349, 16.232], [4.865, 7.113, 20.551], [1.481, 0.75, 16.862], [4.863, 3.125, 22.129], [8.364, 4.593, 20.741], [8.37, 1.865, 20.546], [10.114, 5.71, 21.034], [1.367, 7.112, 20.551], [6.615, 0.458, 21.033], [1.115, 8.552, 17.359], [3.115, 4.277, 22.562], [0.589, 8.232, 12.685], [6.614, 5.71, 21.034], [3.115, 0.459, 21.04], [8.768, 9.807, 15.654], [5.259, 3.497, 17.471], [8.923, 1.669, 13.678], [3.287, 5.749, 18.866], [3.093, 0.545, 18.98], [1.368, 9.839, 20.742], [8.366, 8.377, 22.13], [6.555, 0.703, 18.842], [3.115, 7.085, 22.506], [10.115, 1.835, 22.506], [4.862, 4.591, 20.74], [2.628, 6.944, 14.039], [6.615, 9.526, 22.559], [6.619, 5.885, 18.91], [-0.291, 6.242, 18.953], [7.333, 1.367, 16.213], [0.13, 6.853, 14.886], [6.194, 3.129, 15.622], [-0.036, 3.468, 17.504], [6.942, 5.358, 13.284], [4.244, 2.601, 12.18], [2.987, 10.234, 14.036], [1.262, 9.185, 14.808], [7.372, 4.626, 14.533], [2.825, 3.309, 14.467], [2.88, 3.006, 18.289], [4.23, 3.853, 15.028], [2.344, 0.56, 11.679], [4.498, 8.657, 13.108]]}, "run_times": ["melt and quench of 2 cells with the learned potential PET-MAD, 64 runs (156 atoms): 1,892 to 5,159 s each on 4 vCPUs (AMD EPYC, Intel Xeon).", "r²SCAN relaxation in VASP, 128 runs (156 atoms): 728 to 9,802 s each on 16 vCPUs (AMD EPYC, Intel Xeon).", "HSE06 single point in VASP, 4 runs (156 atoms): 1,035 to 1,265 s each on 16 vCPUs (AMD EPYC, Intel Xeon)."]}